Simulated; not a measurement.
{"formula": "BaFe(BO3)2", "space_group": "P-1", "property": "electric field gradients and quadrupole couplings", "method": {"name": "r²SCAN+U (U = 2.5 eV on Fe)", "program": "dft", "known_error": "In our tests on 74 crystals, none a known magnet or with a U, 83 quadrupole couplings lay typically 10% from the measured ones, but small ones can be far off, and in four salts with nearly degenerate d orbitals Fe's Mössbauer splittings were mostly 1.6 to 3 times too large."}, "notes": ["The gradients are for atoms at rest. Vzz is the tensor's principal value of largest size. A coupling is the size of eQVzz/h, for the isotope's tabulated quadrupole moment Q (Stone, IAEA, INDC(NDS)-0833, 2021). A site's number counts its element's sites in the structure's order.", "The gradients are those of the magnetic state, whose order, uneven filling of the orbitals or slight distortion can give a site a gradient or an asymmetry that the structure's symmetry forbids. Where it makes a site's atoms differ, the largest is given. An NQR line leaves out the hyperfine field of that order, which would split it.", "The remaining notes are on the crystal's structure and ground state.", "In our tests on oxides, the gap in r²SCAN with a U missed measured ones by 0.5 eV on average, and was about as often too wide as too narrow.", "r²SCAN+U can choose the wrong magnetic order, or give one to a crystal that really has none."], "caution": "Some of these results are doubtful; see the notes after them.", "structure": {"cell": {"a": 4.835, "b": 4.971, "c": 6.354, "alpha": 91.69, "beta": 111.01, "gamma": 118.51}, "sites": [["Ba", "1a", 0, 0, 0], ["Fe", "1g", 0, 0.5, 0.5], ["B", "2i", 0.4562, 0.2353, 0.6834], ["O", "2i", 0.227, 0.3185, 0.6993], ["O", "2i", 0.2356, 0.5265, 0.3121], ["O", "2i", 0.3978, 0.9462, 0.7082]], "relaxed_in": "r²SCAN+U (U = 2.5 eV on Fe)", "starting_structure": "a calculated one from the Alexandria database"}, "values": {"sites": {"Ba": {"Vzz_1e21_V_per_m2": -8.32, "asymmetry": 0.49, "isotope": "137Ba", "quadrupole_coupling_size_MHz": 47.5, "highest_NQR_line_MHz": 24.6}, "Fe": {"Vzz_1e21_V_per_m2": 1.22, "asymmetry": 0.65}, "B": {"Vzz_1e21_V_per_m2": 2.67, "asymmetry": 0.23, "Vzz_axis": "at 87° to its shortest bond (to O)", "isotope": "11B", "quadrupole_coupling_size_MHz": 2.63, "highest_NQR_line_MHz": 1.32}, "O1": {"Vzz_1e21_V_per_m2": 8.34, "asymmetry": 0.5, "isotope": "17O", "quadrupole_coupling_size_MHz": 5.16, "highest_NQR_line_MHz": 1.48}, "O2": {"Vzz_1e21_V_per_m2": 8.31, "asymmetry": 0.84, "isotope": "17O", "quadrupole_coupling_size_MHz": 5.14, "highest_NQR_line_MHz": 1.4}, "O3": {"Vzz_1e21_V_per_m2": -5.36, "asymmetry": 0.95, "isotope": "17O", "quadrupole_coupling_size_MHz": 3.32, "highest_NQR_line_MHz": 0.885}}}, "ground_state": {"method": "r²SCAN+U", "program": "dft", "energy_above_hull_meV_per_atom": 85, "magnetic_order": "antiferromagnetic", "kind_of_order_is_decided_in_this_method": false}, "notes_on_the_results": {"notes": ["By Löwdin's projections, B's p orbital along the axis of Vzz holds 0.53 electrons, and the two across it 0.64 each on average. These counts move charge from anions to cations, so they compare only between sites with like neighbours, and to about 0.03 electron. In our tests an imbalance of under 0.2 electron followed the gradient poorly.", "Where the asymmetry is near 1, Vzz's sign and axis say little.", "The remaining notes are on the crystal's structure and ground state.", "The crystal's relaxation began in space group R-3 with 10 atoms in the primitive cell, and didn't keep that symmetry.", "The magnetic order is undecided, since the states that were compared may fill their orbitals differently.", "Against the structure on which the magnetic orders were first compared, the lowest one's relaxation strains the crystal by up to 3.3% and shifts atoms by up to 0.12 Å.", "The electrons with a U may settle in several states, and this is the lowest that a search found in this cell."]}, "run_times": {"this_property": ["r²SCAN+U single point with electric field gradients (20 atoms, 200 k-points, spin-polarised): 41 s on 16 vCPUs (AMD EPYC).", "r²SCAN+U single point (20 atoms, 200 k-points, spin-polarised): 69 s on 16 vCPUs (AMD EPYC).", "Together these used 29 vCPU-minutes."]}}